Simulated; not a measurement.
{"formula": "Te", "space_group": "P3_121", "property": "the band gap in LAK, TASK, mTASK or HLE17, semilocal stand-ins for a hybrid", "method": {"name": "a meta-GGA made for gaps, starting from the crystal as relaxed in r²SCAN+rVV10", "program": "VASP 6.6.1", "settings": {"functional": "mTASK"}, "run_in": "mTASK", "in_general": "Each meta-GGA is self-consistent on the ground state's structure and magnetic order, without spin–orbit coupling. In our tests against measured gaps, mean errors for s–p semiconductors and wide-gap insulators were: TASK +0.1 and −0.5 eV, mTASK +0.4 and +0.5, LAK −0.2 and −2.4, HLE17 −0.3 and −1.7, and r²SCAN −0.6 and −2.5. All were low for oxides with empty d shells, and TASK averaged −0.7 in oxides and fluorides. VASP gives the levels, and our own scripts find the band edges. Any check in GPAW calls Libxc through a wrapper of our own for LAK and HLE17, and makes some of its PAW files afresh."}, "values": {"band_gap_in_mTASK_in_eV": 0.56, "excess_of_the_least_direct_gap_over_the_band_gap_in_mTASK_in_eV": 0.02}, "structure": {"cell": {"a": 4.466, "c": 5.949}, "sites": [["Te", "3a", 0.2649, 0, "1/3"]], "relaxed_in": "r²SCAN+rVV10", "starting_structure": "a measured one from the Crystallography Open Database"}, "notes_on_the_results": {"notes": ["Band gap in mTASK, by VASP, on the structure that r²SCAN+rVV10 gave: 0.56 eV, indirect, from a point near k = (0.33, 0.33, 0.47) to H. At their nearest, the two edges' k-points lie 0.03 Å⁻¹ apart. The least direct gap is 0.57 eV, at a point near k = (0.33, 0.33, 0.49). Here k is in the reciprocal axes of the conventional cell.", "Band gap in r²SCAN+rVV10 itself, by our DFT code in the ground state: 0.31 eV, indirect, from a point near k = (0.33, 0.33, 0.47) to H."]}, "run_times": {"this_calculation": ["VASP, mTASK ground state and band-edge search (3 atoms, 240 k-points): 59 s on 16 vCPUs (AMD EPYC)."]}}